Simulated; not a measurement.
{"formula": "RbGdS2", "space_group": "R-3m", "property": "effective masses", "method": {"name": "r²SCAN+rVV10 without spin–orbit coupling or phonons, as the bare bands' conductivity masses, averaged over each edge's carriers at 300 K", "program": "The DFT code and BoltzTraP2 26.3.1", "known_error": "We have no test on magnets, whose masses depend strongly on the functional."}, "notes": ["A carrier's mass is the harmonic mean over directions.", "The distance to the next band is the least at one k-point, among the states within 0.1 eV of the edge.", "The masses are averaged over magnetic domains.", "Spin–orbit coupling on its heavy atoms can change the masses markedly.", "The moments are held in their order, which a real crystal may have lost at 300 K. Another order, even of nearly the same energy, can halve or double a heavy mass.", "The remaining notes are on the crystal's structure and ground state.", "The gap in r²SCAN+rVV10 is typically 20 to 30% too narrow, by our tests.", "r²SCAN+rVV10 can choose the wrong magnetic order, or give one to a crystal that really has none."], "values": {"electron_mass_mₑ": 0.63, "electron_masses_by_direction_mₑ": {"in the ab plane": 0.59, "along c": 0.74}, "electron_density_of_states_mass_mₑ": 1.1, "effective_density_of_conduction_states_at_300_K_per_cm3": 2.9e+19, "distance_to_the_next_conduction_band_of_its_spin_eV": 0.32, "hole_mass_mₑ": 1.0, "hole_masses_by_direction_mₑ": {"in the ab plane": 0.72, "along c": 4.6}, "hole_density_of_states_mass_mₑ": 1.8, "effective_density_of_valence_states_at_300_K_per_cm3": 6.1e+19, "distance_to_the_next_valence_band_of_its_spin_eV": 0.0}, "structure": {"cell": {"a": 4.091, "c": 22.829}, "sites": [["Rb", "3a", 0, 0, 0], ["Gd", "3b", 0, 0, 0.5], ["S", "6c", 0, 0, 0.2318]], "relaxed_in": "r²SCAN+rVV10", "starting_structure": "a measured one from the Crystallography Open Database"}, "ground_state": {"method": "r²SCAN+rVV10", "program": "dft", "energy_above_hull_meV_per_atom": 0, "magnetic_order": "antiferromagnetic"}, "notes_on_the_results": {"notes": ["The magnetic cell is twice as large as the crystal's primitive cell. That folds the bands, so the next band can be the same one, brought from another wavevector."]}, "run_times": {"this_property": ["r²SCAN+rVV10 single point with band energies, 5 runs (8 atoms, 196 k-points, spin-polarised): from 14 s (bands at 69 k-points) to 21 s (bands at 290 k-points) on 16 vCPUs (AMD EPYC), summing to 90 s.", "BoltzTraP2, band interpolation and Boltzmann transport (8 atoms, 10 bands, 587 irreducible k-points): 8 s on 4 vCPUs (AMD EPYC).", "Together these used 25 vCPU-minutes."]}}